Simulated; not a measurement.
{"formula": "CsRb2Ge2Cl7", "space_group": "C2/m", "property": "effective masses", "method": {"name": "r²SCAN+rVV10 without spin–orbit coupling or phonons, as the bare bands' conductivity masses, averaged over each edge's carriers at 300 K", "program": "The DFT code and BoltzTraP2 26.3.1", "known_error": "In our tests against HSE06 with spin–orbit coupling, r²SCAN's mean masses were 8% off for the electrons of 12 semiconductors and 13% off for the holes of nine, which were mostly too light."}, "notes": ["A carrier's mass is the harmonic mean over directions.", "The distance to the next band is the least at one k-point, among the states within 0.1 eV of the edge.", "Coordinates of k are in the reciprocal axes of the conventional cell.", "The remaining notes are on the crystal's structure and ground state.", "The gap of a halide in r²SCAN+rVV10 is typically 25 to 35% too narrow, by our tests."], "values": {"electron_mass_mₑ": 0.43, "electron_masses_by_direction_mₑ": {"along a": 0.28, "along b": 0.3, "normal to the ab plane": 12}, "electron_density_of_states_mass_mₑ": 1.1, "effective_density_of_conduction_states_at_300_K_per_cm3": 2.8e+19, "conduction_bottom_at": "zone-boundary point k = (1, 0, −0.5)", "distance_to_the_next_conduction_band_eV": 0.0, "hole_mass_mₑ": 0.32, "hole_masses_by_direction_mₑ": {"along a": 0.21, "along b": 0.21, "normal to the ab plane": 25}, "hole_density_of_states_mass_mₑ": 0.6, "effective_density_of_valence_states_at_300_K_per_cm3": 1.2e+19, "valence_top_at": "zone-boundary point k = (0, 1, 0)", "distance_to_the_next_valence_band_eV": 0.57}, "structure": {"cell": {"a": 7.433, "b": 7.479, "c": 13.869, "beta": 105.89}, "sites": [["Cs", "2a", 0, 0, 0], ["Rb", "4i", 0.1854, 0, 0.3624], ["Ge", "4i", 0.4035, 0, 0.7964], ["Cl", "2b", 0, 0.5, 0], ["Cl", "4i", 0.3044, 0, 0.6032], ["Cl", "8j", 0.1283, 0.267, 0.8005]], "relaxed_in": "r²SCAN+rVV10", "starting_structure": "a calculated one from the Alexandria database"}, "ground_state": {"method": "r²SCAN+rVV10", "program": "dft", "energy_above_hull_meV_per_atom": 22, "magnetic_order": "none"}, "run_times": {"this_property": ["r²SCAN+rVV10 single point with band energies, 6 runs (12 atoms, 24 k-points): from 5 s (bands at 44 k-points) to 34 s (bands at 269 k-points) on 16 vCPUs, summing to 2.2 min.", "BoltzTraP2, band interpolation and Boltzmann transport (12 atoms, 5 bands, 723 irreducible k-points): 24 s on 4 vCPUs (Intel Xeon).", "Together these used 36 vCPU-minutes."]}}